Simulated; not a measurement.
{"material": "amorphous Al₀.₇Ti₀.₃O₁.₄₁N₀.₁₆ on GaN", "family": "amorphous insulators on GaN and silicon carbide", "design": {"channel": "GaN", "host": "Al", "guest": "Ti", "share": 0.3, "nitrogen": 0.1}, "what": "one cell of amorphous Al₀.₇Ti₀.₃O₁.₄₁N₀.₁₆", "formula": "Al33Ti14N7O67", "method": "Quenched from the melt with the learned potential PET-MAD, which also gave the vibrations, and relaxed with its cell in r²SCAN (our DFT code). The gap with vibrations is from one snapshot, so its difference from the gap at rest is noisy. A gap is at Γ. It passes over one filled level for every 20 anions, and up to as many empty ones that are spread over fewer than ten atoms. The optical permittivity is from r²SCAN in VASP.", "check_against_measurements": {"summary": "Barriers for holes were compared with 18 photoemission values from three groups, mostly of simple oxides on GaN. A change of insulator within one group's values was 0.63 eV off, against 1.03 eV for predicting no change, but among the metal oxides alone it was hardly better than predicting no change. Barriers for electrons failed the same check (1.6 eV off, no better than no change), and oxynitrides, the interface's own dipole and the other properties are unchecked.", "properties": {"barrier for holes": {"bar": "missed, with an error in a change of 0.63 eV, where 0.5 was allowed and predicting no change gives 1.03", "least_change_taken_as_resolved": "0.65 eV"}}, "failed": {"barrier for electrons": "an error in a change of 1.63 eV, against a bar of 0.50 and 1.60 for predicting no change"}}, "known_limit": "Against 12 measured cases on GaN and SiC, ten of this method's conduction edges were within about 0.8 eV, as often high as low. MgO's was about 3 eV too low, and that of an oxide of Al and Ti 1.5 eV too high. So a change in the barrier for electrons between insulators was no better than predicting none.", "caveats": ["By our own rule, a cell is partly crystallised if its cations' strongest Bragg peak is over half a perfect crystal's. Glassy ones have 0.15 to 0.4 of it, and some lie between.", "The hybrid's gaps of these glasses can miss those of real films by about 2 eV either way. Silica's is 9.9 eV against a measured 8.9 (Afanas'ev and Stesmans, 2000), and MgO's barriers on GaN are 2.3 eV for holes and 0.1 for electrons, against a measured 1.2 and 2.8 (Supardan and colleagues, 2019)."], "quench_ps": 14.1, "partly_crystallised": false, "density_g_cm3": 2.933, "optical_permittivity_zz": 3.368, "gap_ev": {"r2scan": 3.057, "hse06": 4.25, "dielectric_dependent_pbe0": 5.474, "dielectric_dependent_pbe0_with_vibrations": 5.264}, "cations": {"Al": {"anions_around": 4.242, "median_bond_angstrom": 1.801}, "Ti": {"anions_around": 5.071, "median_bond_angstrom": 1.928}}, "largest_force_left_ev_angstrom": 0.038, "structure_from_learned_potential": {"lattice_angstrom": [[11.556, 0.0, 0.0], [0.0, 11.556, 0.0], [0.0, 0.0, 11.556]], "sites_fractional": [["O", 0.3373, 0.4832, 0.3644], ["O", 0.8795, 0.6429, 0.1854], ["O", 0.3802, 0.6968, 0.2381], ["Ti", 0.2669, 0.8202, 0.2141], ["Ti", 0.0168, 0.7182, 0.248], ["Al", 0.8093, 0.2707, 0.4741], ["Al", 0.7645, 0.5414, 0.2037], ["O", 0.3481, 0.7319, 0.8008], ["O", 0.6806, 0.5182, 0.8384], ["N", 0.0445, 0.0079, 0.5007], ["Al", 0.3331, 0.0081, 0.724], ["Al", 0.562, 0.9769, 0.5686], ["Ti", 0.1479, 0.907, 0.5856], ["Ti", 0.4874, 0.7403, 0.8748], ["O", 0.8267, 0.915, 0.5283], ["O", 0.5833, 0.8207, 0.2486], ["Al", 0.2471, 0.6095, 0.8094], ["O", 0.9636, 0.7083, 0.598], ["Al", 0.774, 0.0368, 0.4222], ["O", 0.8217, 0.1318, 0.5366], ["O", 0.1362, 0.6675, 0.8983], ["Al", 0.1107, 0.8044, 0.9786], ["Al", 0.3867, 0.3747, 0.2546], ["O", 0.6536, 0.9468, 0.6871], ["Al", 0.2388, 0.0487, 0.9663], ["O", 0.1714, 0.5984, 0.6797], ["Al", 0.5727, 0.2252, 0.3621], ["Ti", 0.6439, 0.5337, 0.9927], ["N", 0.3459, 0.472, 0.1362], ["O", 0.1036, 0.2768, 0.4994], ["O", 0.5323, 0.4104, 0.9676], ["O", 0.92, 0.3039, 0.3763], ["Al", 0.8798, 0.7381, 0.0521], ["O", 0.7642, 0.661, 0.9789], ["O", 0.006, 0.5275, 0.0399], ["O", 0.4937, 0.6279, 0.9778], ["O", 0.7948, 0.8589, 0.0972], ["Al", 0.8228, 0.3106, 0.0295], ["O", 0.5224, 0.829, 0.5531], ["O", 0.3027, 0.2483, 0.253], ["O", 0.0829, 0.4111, 0.8386], ["O", 0.7564, 0.4956, 0.3438], ["Al", 0.5314, 0.6784, 0.2508], ["Al", 0.5791, 0.2943, 0.8791], ["Al", 0.9159, 0.0312, 0.6018], ["Al", 0.782, 0.6278, 0.8318], ["O", 0.2484, 0.0946, 0.1159], ["Ti", 0.0636, 0.0178, 0.3398], ["O", 0.5514, 0.7058, 0.7324], ["O", 0.7671, 0.1916, 0.1173], ["O", 0.7273, 0.1974, 0.3553], ["O", 0.5467, 0.6132, 0.3826], ["Al", 0.2884, 0.5697, 0.2426], ["O", 0.9429, 0.7777, 0.3668], ["Al", 0.0832, 0.0363, 0.7945], ["Al", 0.0473, 0.4165, 0.1282], ["Ti", 0.6693, 0.774, 0.632], ["O", 0.2468, 0.8185, 0.0652], ["O", 0.7496, 0.4433, 0.0759], ["O", 0.3705, 0.629, 0.5549], ["O", 0.8875, 0.0444, 0.3162], ["O", 0.0585, 0.5234, 0.4525], ["O", 0.1165, 0.391, 0.2602], ["Al", 0.8677, 0.7689, 0.494], ["Al", 0.4422, 0.5342, 0.4607], ["O", 0.5252, 0.3507, 0.3022], ["O", 0.3249, 0.5, 0.8672], ["O", 0.4792, 0.113, 0.3135], ["O", 0.376, 0.9376, 0.2545], ["O", 0.047, 0.1567, 0.236], ["O", 0.168, 0.7725, 0.4993], ["Ti", 0.1989, 0.1631, 0.5277], ["O", 0.0568, 0.8776, 0.7128], ["N", 0.9328, 0.0735, 0.7515], ["O", 0.5673, 0.2384, 0.5187], ["Al", 0.8443, 0.1535, 0.8514], ["Al", 0.0831, 0.2833, 0.9129], ["O", 0.6241, 0.9916, 0.4255], ["O", 0.5418, 0.2957, 0.7273], ["Al", 0.3313, 0.0934, 0.2612], ["N", 0.7826, 0.7783, 0.7622], ["O", 0.9197, 0.3326, 0.1519], ["N", 0.194, 0.0611, 0.6664], ["O", 0.3138, 0.8777, 0.639], ["O", 0.9342, 0.2428, 0.9394], ["Al", 0.6749, 0.5557, 0.4521], ["Al", 0.039, 0.5402, 0.8952], ["O", 0.1287, 0.8881, 0.2752], ["Ti", 0.8853, 0.204, 0.2486], ["Al", 0.622, 0.3581, 0.6067], ["Al", 0.4574, 0.2121, 0.6211], ["Al", 0.708, 0.9127, 0.826], ["O", 0.1338, 0.3128, 0.0541], ["O", 0.1294, 0.9455, 0.9191], ["O", 0.5969, 0.8518, 0.9262], ["Ti", 0.6464, 0.8568, 0.0981], ["Al", 0.3982, 0.4867, 0.9932], ["O", 0.9278, 0.5988, 0.8036], ["O", 0.953, 0.7937, 0.9175], ["Al", 0.1728, 0.2298, 0.1741], ["O", 0.6319, 0.6132, 0.1552], ["N", 0.6042, 0.0047, 0.1358], ["O", 0.4563, 0.0618, 0.6405], ["O", 0.7312, 0.2652, 0.8974], ["O", 0.7472, 0.0371, 0.9064], ["Al", 0.5333, 0.9685, 0.2819], ["Ti", 0.1021, 0.6366, 0.5494], ["O", 0.5342, 0.1758, 0.9634], ["O", 0.7644, 0.3713, 0.573], ["O", 0.0204, 0.7874, 0.1072], ["Ti", 0.6564, 0.1097, 0.029], ["O", 0.3265, 0.2477, 0.5652], ["O", 0.5626, 0.4801, 0.5427], ["Al", 0.0564, 0.3817, 0.3998], ["Ti", 0.4071, 0.7492, 0.6359], ["Ti", 0.9497, 0.7612, 0.7634], ["O", 0.1511, 0.152, 0.883], ["O", 0.1667, 0.6609, 0.2511], ["O", 0.2219, 0.0806, 0.3786], ["O", 0.3519, 0.0113, 0.8708], ["N", 0.736, 0.6842, 0.5251]]}, "structure_after_r2scan": {"lattice_angstrom": [[11.75, 0.011, 0.092], [0.011, 11.697, -0.228], [0.092, -0.228, 11.253]], "sites_fractional": [["O", 0.349, 0.4845, 0.3582], ["O", 0.861, 0.6445, 0.1689], ["O", 0.3843, 0.6989, 0.2379], ["Ti", 0.2661, 0.8194, 0.2209], ["Ti", 0.0181, 0.6718, 0.2243], ["Al", 0.804, 0.2575, 0.4813], ["Al", 0.7598, 0.5368, 0.194], ["O", 0.347, 0.7421, 0.8013], ["O", 0.687, 0.5304, 0.8287], ["N", 0.0442, 0.9995, 0.4985], ["Al", 0.3341, 0.0111, 0.7182], ["Al", 0.5656, 0.9727, 0.566], ["Ti", 0.1496, 0.9039, 0.5798], ["Ti", 0.4854, 0.7475, 0.8759], ["O", 0.8324, 0.9051, 0.5077], ["O", 0.5802, 0.8215, 0.2379], ["Al", 0.2435, 0.6249, 0.8099], ["O", 0.9605, 0.7084, 0.6014], ["Al", 0.7736, 0.0264, 0.4138], ["O", 0.8155, 0.1194, 0.5374], ["O", 0.1332, 0.6754, 0.9103], ["Al", 0.1079, 0.8149, 0.9894], ["Al", 0.3948, 0.3741, 0.2412], ["O", 0.6591, 0.9443, 0.6817], ["Al", 0.2365, 0.0541, 0.9664], ["O", 0.1622, 0.612, 0.6823], ["Al", 0.5741, 0.2265, 0.351], ["Ti", 0.6405, 0.5386, 0.9846], ["N", 0.348, 0.4694, 0.1267], ["O", 0.0936, 0.2706, 0.5234], ["O", 0.5327, 0.4196, 0.9525], ["O", 0.9176, 0.2937, 0.3865], ["Al", 0.8692, 0.7564, 0.0588], ["O", 0.7469, 0.6857, 0.9813], ["O", 0.0389, 0.5398, 0.0869], ["O", 0.4922, 0.6341, 0.9742], ["O", 0.7942, 0.8779, 0.1116], ["Al", 0.8224, 0.3105, 0.0272], ["O", 0.5274, 0.8264, 0.5484], ["O", 0.3114, 0.2506, 0.251], ["O", 0.0666, 0.4157, 0.8691], ["O", 0.7567, 0.4919, 0.3359], ["Al", 0.5316, 0.6803, 0.247], ["Al", 0.5828, 0.2929, 0.8773], ["Al", 0.913, 0.0215, 0.5951], ["Al", 0.7844, 0.6402, 0.8354], ["O", 0.2475, 0.0945, 0.1198], ["Ti", 0.0651, 0.023, 0.3365], ["O", 0.5496, 0.7108, 0.7298], ["O", 0.7676, 0.1949, 0.1163], ["O", 0.7263, 0.1935, 0.3537], ["O", 0.5493, 0.6187, 0.3818], ["Al", 0.2985, 0.5717, 0.238], ["O", 0.9624, 0.7232, 0.3646], ["Al", 0.0811, 0.0303, 0.7955], ["Al", 0.0506, 0.4047, 0.144], ["Ti", 0.6709, 0.7715, 0.6292], ["O", 0.2446, 0.8202, 0.069], ["O", 0.7538, 0.4476, 0.0561], ["O", 0.3711, 0.6284, 0.5586], ["O", 0.8876, 0.0441, 0.3092], ["O", 0.058, 0.5107, 0.462], ["O", 0.1161, 0.3677, 0.2757], ["Al", 0.8734, 0.7574, 0.4845], ["Al", 0.4473, 0.5381, 0.4593], ["O", 0.5334, 0.343, 0.2767], ["O", 0.3192, 0.5137, 0.8591], ["O", 0.4779, 0.1129, 0.3168], ["O", 0.3746, 0.9388, 0.2601], ["O", 0.0426, 0.1559, 0.2311], ["O", 0.1711, 0.7671, 0.4951], ["Ti", 0.1965, 0.1625, 0.5364], ["O", 0.0677, 0.8719, 0.7167], ["N", 0.9318, 0.0592, 0.7505], ["O", 0.5591, 0.2486, 0.5094], ["Al", 0.8428, 0.1468, 0.8491], ["Al", 0.0774, 0.2794, 0.9189], ["O", 0.6248, 0.9876, 0.4196], ["O", 0.5394, 0.2959, 0.726], ["Al", 0.3332, 0.0963, 0.2618], ["N", 0.7874, 0.7815, 0.7589], ["O", 0.9157, 0.3387, 0.1541], ["N", 0.1941, 0.055, 0.665], ["O", 0.3178, 0.8803, 0.6286], ["O", 0.9318, 0.2355, 0.9388], ["Al", 0.674, 0.5567, 0.4447], ["Al", 0.0415, 0.5501, 0.9253], ["O", 0.1375, 0.899, 0.2786], ["Ti", 0.8849, 0.2003, 0.2476], ["Al", 0.617, 0.362, 0.6056], ["Al", 0.4577, 0.2111, 0.6165], ["Al", 0.7105, 0.9137, 0.8232], ["O", 0.1334, 0.3044, 0.0611], ["O", 0.1285, 0.9502, 0.927], ["O", 0.5953, 0.8589, 0.9215], ["Ti", 0.6486, 0.8654, 0.0931], ["Al", 0.3975, 0.4929, 0.9814], ["O", 0.9308, 0.6095, 0.8329], ["O", 0.9493, 0.813, 0.9261], ["Al", 0.1751, 0.23, 0.1862], ["O", 0.625, 0.5988, 0.1533], ["N", 0.5998, 0.0097, 0.1348], ["O", 0.4604, 0.0622, 0.6361], ["O", 0.7319, 0.2613, 0.8911], ["O", 0.7443, 0.0381, 0.9077], ["Al", 0.5281, 0.969, 0.2815], ["Ti", 0.0973, 0.6379, 0.5454], ["O", 0.5352, 0.1851, 0.9688], ["O", 0.7595, 0.3592, 0.5834], ["O", 0.0168, 0.782, 0.1168], ["Ti", 0.653, 0.1157, 0.0318], ["O", 0.3231, 0.2419, 0.575], ["O", 0.5667, 0.4833, 0.5381], ["Al", 0.0516, 0.3673, 0.4179], ["Ti", 0.4093, 0.7542, 0.6326], ["Ti", 0.9568, 0.7651, 0.7697], ["O", 0.1479, 0.1515, 0.8805], ["O", 0.176, 0.6596, 0.2485], ["O", 0.2176, 0.094, 0.377], ["O", 0.3497, 0.0158, 0.869], ["N", 0.7398, 0.6815, 0.5198]]}, "run_times": ["r²SCAN and HSE06 on the channel's crystal in our DFT code (4 atoms): 11 s on 16 vCPUs (Intel Xeon).", "melt, quench and vibrations of the glass with PET-MAD, 6 runs (121 atoms): 2,040 to 2,513 s each on 4 vCPUs (AMD EPYC).", "r²SCAN relaxation of the glass in our DFT code, 6 runs (121 atoms): 172 to 491 s each on 16 vCPUs (AMD EPYC, Intel Xeon).", "levels of the glass in our DFT code, once with HSE06 and twice with dielectric-dependent PBE0, 6 runs (121 atoms): 249 to 931 s each on 16 vCPUs (AMD EPYC, Intel Xeon).", "melt and quench of the insulator on the channel with PET-MAD, 10 runs (305 atoms): 1,387 to 2,086 s each on 16 vCPUs (AMD EPYC, Intel Xeon).", "r²SCAN relaxation of the stack in our DFT code, 10 runs (395 atoms): 350 to 659 s each on 16 vCPUs (AMD EPYC, Intel Xeon)."]}